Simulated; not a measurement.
{"formula": "Hf4IrAs", "space_group": "P4/mcc", "property": "Mössbauer parameters", "of": {"nucleus": "193Ir"}, "method": {"name": "r²SCAN", "program": "our DFT code", "known_error": "These runs use's own PAW data, which differ from the ground state's."}, "notes": ["Spin–orbit coupling is left out, which can move the gradients at and beside Hf and Ir. In our tests it moved some heavy elements' by next to nothing, and Bi's in Bi₂Se₃ by over half."], "structure": {"cell": {"a": 6.486, "c": 5.556}, "sites": [["Hf", "8m", 0.1559, 0.3336, 0], ["Ir", "2a", 0, 0, 0.25], ["As", "2c", 0.5, 0.5, 0.25]], "relaxed_in": "r²SCAN", "starting_structure": "a calculated one, made by putting other elements into a structure from the Materials Project or the Crystallography Open Database and relaxing it with the learned potential PET-OMat"}, "values": {"sites": {"Ir": {"isomer_shift_mm_per_s": 2.21, "quadrupole_splitting_mm_per_s": -3.22, "Vzz_1e21_V_per_m2": -20.9, "asymmetry": 0, "Vzz_axis": "along c (towards a neighbouring Ir)"}}}, "ground_state": {"method": "r²SCAN", "program": "our DFT code", "energy_above_hull_meV_per_atom": 72, "magnetic_order": "none"}, "repeats": [{"of": "a Mössbauer calculation", "report": ["Mössbauer parameters of ¹⁹³Ir, by VASP in r²SCAN, for the crystal at rest and without moments. Every atom is held where it was in our DFT code's calculation of the quadrupole splitting.", "Ir: quadrupole splitting −4.05 mm/s, from Vzz = −26.2 along c (towards a neighbouring Ir) and η = 0.", "Vzz is in 10²¹ V/m², and the splitting is for Q = +751 mb.", "Spin–orbit coupling is left out, which can move the gradients at and beside Hf and Ir.", "By ABINIT in r²SCAN, with every atom held where it was in our DFT code's calculation, the isomer shift of ¹⁹³Ir is +2.14 mm/s at Ir. ABINIT freezes the core electrons, so it has a straight-line calibration of its own, which misses 7 measured sites by 0.18 mm/s on average.", "ABINIT's shift is for our DFT code's structure, and comes from a line of its own, fitted to nearly the same measured crystals. The number of sites follows from the structure, which the repeat holds, so it isn't checked.", "In our repeats of about 150 crystals, VASP's gradients of over 10²¹ V/m² at Os to Hg differed in size from those of our DFT code by a median 19%, and were the larger four times in five."]}], "notes_on_the_results": {"notes": ["The parameters are for atoms at rest. Velocities are for the γ ray of 73 keV. The splitting has the sign of eQVzz, for the ground level's tabulated quadrupole moment Q of +751 mb (Stone, IAEA, INDC(NDS)-0833, 2021).", "By Löwdin's projections in our DFT code, Ir's d orbitals hold 7.93 electrons, and dxy + dx²−y² − (dxz + dyz)/2 − dz² is +0.07, with z along the axis of Vzz. These counts move charge from anions to cations, so they compare only between sites with like neighbours, and to about 0.03 electron. A positive imbalance makes Vzz more positive, but uneven p orbitals, which aren't counted, often outweigh it.", "The isomer shift is against Ir metal, from the density at the nucleus by a straight line that is fitted to the measured shifts of 7 sites. So few sites make the known error itself unsure, and five of them are complex ions, which we calculated in salts of our own choice."]}, "run_times": {"this_property": ["Our DFT code, r²SCAN single point with electric field gradients (12 atoms, 784 k-points): 71 s on 4 vCPUs (Intel Xeon).", "Our DFT code, r²SCAN single point with electric field gradients on a coarser k-mesh as a check (12 atoms, 384 k-points): 41 s on 4 vCPUs (Intel Xeon).", "Our DFT code, r²SCAN single point (12 atoms, 384 k-points): 97 s on 4 vCPUs (Intel Xeon).", "Together these used 14 vCPU-minutes."]}}